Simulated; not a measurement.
{"subject": "Segregation of H as an interstitial to the coincidence interface of tetragonal MoSi2(110) with Si-terminated 3C-SiC(111)", "series": ["Guests as interstitials at the coincidence interface of tetragonal MoSi2(110) with Si-terminated 3C-SiC(111), in which the guest changes", "H as an interstitial at the interfaces of MoSi2 (C11b), in which the other material or the faces that meet changes"], "method": "Plane-wave PAW r²SCAN, at a cutoff of 510 eV, with no spin–orbit coupling, zero-point energy or entropy. The periodic cell has 144 sites and one guest for every 0.71 nm² of the interface, 9.0 Å from its images. Its size is fixed, and its second interface, whose atoms are held, is 13.5 Å away across the MoSi2. The learned potential PET-MAD proposed forms at the interface from 66 starts. r²SCAN relaxed 6 of those forms, mostly the likeliest to be lowest. The perfect crystal, in a cell of 81 sites, was searched likewise. Throughout, the perfect crystal included, the guest is an added atom. It may prefer another sort of site, which isn't compared here. A guest beside a vacancy wasn't tried, and a large one may lie lower there. Nor was it tried on the sites of the SiC or inside that, where it may lie lower. Relaxations ran to 0.015 eV/Å, looser than the program's default, on 6 k-points with a Gaussian smearing of 0.25 eV. Each energy is a single point on 35 k-points, at a smearing of 0.15 eV, with a search for lower electronic states, extrapolated to no smearing. In those the program solves a few k-points and interpolates to the rest, which isn't its default, and the search's trials take a coarser mesh. The other cells' meshes are about as dense. The other methods are such single points on r²SCAN's lowest structures, scaled to their own volume of MoSi2: PBEsol (480 eV, lengths × 0.9978) and RPBE (480 eV, lengths × 1.0101). Neighbours are an element's atoms up to 1.25 times as far as its nearest. A segregation energy is a form's energy less that of the guest's lowest form in the perfect crystal, so a negative one means that the interface binds it. The perfect crystal's lowest form was also relaxed in r²SCAN in a cell of 432 sites. That changes its lowest energy by -0.05 eV in r²SCAN, -0.05 eV in PBEsol and -0.05 eV in RPBE, and the segregation energies count from there. Whether the guest would dissolve or precipitate isn't tested.", "known_errors": "In our tests on 6 cases at interfaces, twice the area moved the lowest segregation energy by 0.04 eV on average (8% of the mean size, and at most 0.11 eV), and the change in the work of separation by 0.07 eV on average (8% of the mean size, and at most 0.18 eV). Harder searches on other potentials found a form over 0.05 eV lower, in the bulk or at the interface, in none of 20 random cases, and on the faces in 4 of 20. None of those tests had a compound wire or SiO2. An added guest in a conducting compound has many forms. In MoSi2 and WSi2 a defect's energy can converge slowly with the cell's size. So a weak binding's sign may differ at a lower coverage. ", "lab_check": "Too few measurements could be compared to pass or fail our segregation energies at interfaces. Against the only one, a loosely measured enthalpy at Al's interface with Al₂O₃, r²SCAN bound the guest too weakly, by 57% of the measured size.", "clean_interface": {"method": "r²SCAN", "surface_cells_of_wire_and_partner": [4, 9], "angle_between_their_shortest_lattice_vectors_deg": 0.1, "wire_strain_percent": 0, "partner_principal_strains_percent": [-2.0, -2.3], "wire_thickness_A": 13.5, "partner_thickness_A": 10.5, "wire_atoms_in_a_full_layer": 12, "wire_atoms_added_at_the_interface": 0, "wires_outer_layers": [{"atoms": 12, "spacing_from_the_partners_first_layer_A": 2.42}], "pairs_across_the_interface": {"Mo-C": {"shortest_A": 3.04}, "Mo-Si": {"shortest_A": 2.52, "within_3.18_A": {"pairs_per_nm2": 9.9, "mean_A": 2.78}}, "Si-C": {"shortest_A": 3.09}, "Si-Si": {"shortest_A": 2.34, "within_2.66_A": {"pairs_per_nm2": 2.8, "mean_A": 2.4}}}, "work_of_separation_J_m2": 3.28, "work_of_parting_one_layer_within_the_wire_J_m2": 4.05, "found_by": "learned potentials' searches over translations and the number of the wire's formula units, with the lowest forms relaxed in r²SCAN. The orientation and termination were chosen, and the interface was kept sharp."}, "in_the_perfect_crystal": [{"form": "interstitial", "r²SCAN": {"nearest_site_of_the_clean_cell_A": 1.65, "guest_to_neighbours_A": {"Si": [1.8, 1.8], "Mo": [1.84, 1.84]}, "guest_Voronoi_volume_A3": 7.6, "largest_move_of_the_host_A": 0.15, "guest_Bader_charge_e": -0.62}}], "at_the_interface": [{"form": "interstitial, 0.2 Å from the plane", "such_places_per_nm2": 1.41, "r²SCAN": {"nearest_site_of_the_clean_cell_A": 1.73, "guest_to_neighbours_A": {"Mo": [1.72], "Si": [1.9, 1.98, 2.31]}, "guest_Voronoi_volume_A3": 9.0, "largest_move_of_the_host_A": 0.12, "guest_Bader_charge_e": -0.46, "segregation_energy_eV": -1.24}}, {"form": "interstitial, 0.2 Å from the plane", "such_places_per_nm2": 1.41, "r²SCAN": {"nearest_site_of_the_clean_cell_A": 1.57, "guest_to_neighbours_A": {"Mo": [1.73], "Si": [1.8, 1.83]}, "guest_Voronoi_volume_A3": 8.9, "largest_move_of_the_host_A": 0.25, "guest_Bader_charge_e": -0.55, "segregation_energy_eV": -1.12}}, {"form": "interstitial, on the plane", "such_places_per_nm2": 1.41, "r²SCAN": {"nearest_site_of_the_clean_cell_A": 1.6, "guest_to_neighbours_A": {"Mo": [1.7], "Si": [1.7, 1.91]}, "guest_Voronoi_volume_A3": 9.0, "largest_move_of_the_host_A": 0.19, "guest_Bader_charge_e": -0.56, "segregation_energy_eV": -0.95}}, {"form": "interstitial, on the plane", "such_places_per_nm2": 1.41, "r²SCAN": {"nearest_site_of_the_clean_cell_A": 1.63, "guest_to_neighbours_A": {"Si": [1.73, 1.89], "Mo": [1.74], "C": [2.39, 2.61]}, "guest_Voronoi_volume_A3": 8.7, "largest_move_of_the_host_A": 0.11, "guest_Bader_charge_e": -0.51, "segregation_energy_eV": -0.85}}, {"form": "interstitial, 0.2 Å from the plane, towards the SiC", "such_places_per_nm2": 1.41, "r²SCAN": {"nearest_site_of_the_clean_cell_A": 1.66, "guest_to_neighbours_A": {"Mo": [1.68], "Si": [1.94, 2.06, 2.08, 2.29]}, "guest_Voronoi_volume_A3": 8.7, "largest_move_of_the_host_A": 0.08, "guest_Bader_charge_e": -0.43, "segregation_energy_eV": -0.81}}, {"form": "interstitial, on the plane", "such_places_per_nm2": 1.41, "r²SCAN": {"nearest_site_of_the_clean_cell_A": 1.53, "guest_to_neighbours_A": {"Si": [1.71, 1.98], "Mo": [1.78]}, "guest_Voronoi_volume_A3": 8.6, "largest_move_of_the_host_A": 0.2, "guest_Bader_charge_e": -0.52, "segregation_energy_eV": -0.73}}], "lowest_form": {"segregation_energy_eV": {"r²SCAN": -1.24, "PBEsol": -1.16, "RPBE": -1.16}, "agreement": "The methods agree on the sign. In r²SCAN, PBEsol and RPBE the interface binds the guest. They span 0.08 eV, or 6% of the largest."}, "cohesion": {"method": "The cell is parted between its two materials by 13 Å of vacuum, with a dipole correction, and relaxed. The change in the work of separation is the guest's energy on the faces less that in its lowest form at the interface (Rice and Wang's measure), so a positive one strengthens it and a negative one embrittles it. This is ideal brittle parting, with no plasticity, and it matters only as far as the guest gathers there. r²SCAN relaxed 3 of the potential's forms on the faces. The two materials stay joined at the cell's second interface.", "lab_check": "This sort missed its lab check, of the sign of a guest's effect on adhesion. With the guest in the lowest form that counted on either face, r²SCAN (in some cases r²SCAN+rVV10) had the right sign in 12 of 13 cases where it lowers a measured adhesion, and in 6 of 11 where it raises one (3 of 11 before we found values on oxides' faces unsound, and stopped counting them). With the guest kept on the wire's face those were 9 of 13 and 9 of 11. Most of the measurements are loose, and a bare face can be far more reactive than a real one.", "doubts": ["Some of these results are doubtful; see the notes after them."], "with_the_guest_on_the_face_of_the_wire": {"form": "added, 1.7 Å beyond the outermost plane of the face of MoSi2", "r²SCAN": {"guest_to_neighbours_A": {"Mo": [1.75]}, "largest_move_of_the_host_A": 0.05, "guest_Bader_charge_e": -0.36, "change_in_work_function_eV": 0.4, "segregation_energy_eV": -1.45}, "change_in_work_of_separation_eV_per_guest": {"r²SCAN": -0.21, "PBEsol": -0.15, "RPBE": -0.21}, "at_this_coverage": {"r²SCAN": {"J_m2": -0.05, "percent_of_the_clean_work": -1.4}}, "agreement": "The methods agree on the sign. In r²SCAN, PBEsol and RPBE it lowers the work of this parting, which isn't the easiest. They span 0.06 eV, or 29% of the largest."}, "with_the_guest_on_the_face_of_the_other_material": {"form": "added, 1.5 Å beyond the outermost plane of the face of SiC", "r²SCAN": {"guest_to_neighbours_A": {"Si": [1.49]}, "largest_move_of_the_host_A": 0.03, "guest_Bader_charge_e": -0.71, "change_in_work_function_eV": -0.03, "segregation_energy_eV": -2.78}, "change_in_work_of_separation_eV_per_guest": {"r²SCAN": -1.54, "PBEsol": -1.38, "RPBE": -1.54}, "at_this_coverage": {"r²SCAN": {"J_m2": -0.35, "percent_of_the_clean_work": -10.6}}, "agreement": "The methods agree on the sign. In r²SCAN, PBEsol and RPBE it lowers the work of separation of the interface. They span 0.16 eV, or 10% of the largest."}, "notes_on_the_results": {"doubts": ["In r²SCAN, PBEsol and RPBE, on the faces, the cell without the guest is magnetic, and the guest can change its moments."]}}, "structure": {"about": "The lowest form at the interface, relaxed in r²SCAN, in Å, from the guest outwards. The interface is normal to z.", "cell": [[9.035, 0.0, 0.0], [4.496, 7.837, 0.0], [-0.496, 0.055, 24.047]], "atoms": "H 0.00 0.00 0.00; Mo -0.09 1.20 -1.23; Si -0.08 -1.48 -1.18; Si -0.10 1.50 1.29; Si 1.46 -1.17 1.36; Si -1.65 -1.19 1.35; Si 2.18 -0.12 -1.13; C 1.43 0.62 1.97; Si -2.34 -0.12 -1.12; C -1.62 0.60 1.95; C -0.09 -1.99 1.99; Si 2.14 2.51 -1.01; Si -2.31 2.50 -1.01; Mo 1.05 -0.76 -3.34; Si 2.95 1.54 1.41; Si -1.23 0.54 -3.36; Mo 2.19 -2.71 -1.10; Mo -2.34 -2.71 -1.08; Si -3.15 1.52 1.39; C -0.09 3.26 1.94; Si 1.05 1.85 -3.34; Si -0.10 3.81 -1.11; Si -0.08 -3.76 1.44; C 2.95 -1.97 2.09; Si -1.23 -2.08 -3.33; Si 1.42 0.64 3.89; Si -1.61 0.63 3.87; C -3.12 -1.97 2.13; Si -0.09 -1.98 3.91; C -0.10 -0.23 4.51; Mo 4.45 1.18 -0.96; Si 3.33 0.55 -3.30; Mo -1.24 3.15 -3.34; Si 1.07 -3.37 -3.26; C 2.91 3.25 2.10; Mo -3.49 -0.77 -3.30; Si -4.58 -1.46 -0.92; C 4.42 0.65 2.12; Si -4.59 -1.08 1.48; Si -3.03 -3.67 1.36; Si -0.09 3.26 3.88; Si 3.30 -2.08 -3.28; Si 2.93 -1.97 3.96; C 1.40 2.37 4.56; C -1.59 2.37 4.52; Si -3.10 -1.97 3.98; C 2.92 -0.23 4.58; C -3.09 -0.22 4.58; C 1.41 -2.85 4.55; Mo 3.31 3.15 -3.27; C -1.59 -2.85 4.59; Mo -0.09 1.19 -5.58; Si -0.07 -1.42 -5.58; Si -3.46 -3.37 -3.30; Si 2.91 3.25 3.96; Si 4.43 3.80 -0.87; Si 2.17 -0.12 -5.58; Si 4.42 0.65 3.99; Si -2.36 -0.12 -5.58; Si -0.09 -0.23 6.41; Si 2.19 2.51 -5.56; Si -2.34 2.50 -5.57; Mo 2.18 -2.73 -5.57; Mo -2.34 -2.73 -5.56; Si 5.54 1.83 -3.24; Si -0.11 3.80 -5.57; C 4.42 2.39 4.61; Si -1.60 2.38 6.42; Si 1.41 2.38 6.48; C 5.94 3.24 2.07; C -4.60 -2.86 4.58; Si 2.92 -0.23 6.47; Si -3.09 -0.22 6.45; Si 1.41 -2.85 6.44; Mo 4.43 1.19 -5.56; C -0.10 1.51 7.07; Si -1.59 -2.86 6.49; C 1.41 -1.10 7.04; Si -6.14 -3.69 1.34; C -1.59 -1.11 7.08; Si -4.59 -1.42 -5.57; Si 5.92 3.24 3.94; C 2.91 1.50 7.15; C -3.11 1.52 7.08; Mo 1.05 -0.77 -7.82; Si -1.21 0.54 -7.85; C -0.08 -3.71 7.14; Si 4.42 3.80 -5.55; Si 1.02 1.83 -7.84; Si -1.22 -2.08 -7.84; Si 4.40 2.39 6.50; Si -4.60 -2.85 6.46; C -4.59 -1.09 7.09; Mo -1.22 3.14 -7.82; Si 3.32 0.54 -7.83; Mo -3.47 -0.77 -7.82; Si 1.08 -3.37 -7.84; C -3.11 -3.71 7.14; Si 3.30 -2.08 -7.83; Mo 3.30 3.15 -7.79; Si -0.11 1.51 8.96; Si 1.41 -1.10 8.91; Si -1.57 -1.09 8.95; Si -3.45 -3.38 -7.84; Si -3.10 1.53 8.96; Si 2.90 1.51 9.08; C -1.62 0.63 9.53; C 1.36 0.59 9.64; Si 5.55 1.83 -7.83; Si -0.09 -3.71 9.05; C -0.06 -1.93 9.63; C -6.11 -3.72 7.04; C 2.93 -1.96 9.46; Si -4.57 -1.08 8.98; Mo -0.09 1.18 -10.08; C -0.17 3.24 9.64; Si -0.07 -1.41 -10.13; Si -3.10 -3.72 9.07; Si 2.16 -0.15 -10.09; C -3.07 -1.94 9.70; Si -2.35 -0.13 -10.16; Si 2.18 2.49 -10.04; C 2.90 3.25 9.63; Mo 2.19 -2.73 -10.05; Mo -2.33 -2.74 -10.05; Si -2.33 2.49 -10.13; C 4.46 0.65 9.71; Si -0.13 3.80 -10.09; Mo 4.44 1.18 -10.05; Si -4.57 -1.42 -10.15; Si -6.12 -3.71 8.91; Si -1.68 0.59 11.42; Si 4.43 3.79 -10.04; Mo 0.57 -0.74 11.69; C 5.96 3.26 9.63; Si 2.85 -2.01 11.34; Si 0.58 1.90 11.76; Si -1.73 -2.07 11.64; Si 2.77 0.57 11.79; Mo -1.72 3.21 11.69; Si 0.58 -3.33 11.81; Mo -3.95 -0.72 11.72; Mo 2.82 3.20 11.87; Si 5.02 1.87 11.64; Si -3.98 -3.37 11.78"}, "run_times": ["relaxations with the learned potential PET-MAD, which propose the guest's sites, 3 runs (81 to 144 atoms): 61 to 442 s each on 16 vCPUs (AMD EPYC, Intel Xeon).", "r²SCAN relaxation, 14 runs (81 to 145 atoms): 67 to 403 s each on 8 vCPUs (AMD EPYC).", "r²SCAN single point, with a search for lower electronic states, in the DFT code, 4 runs (81 to 82 atoms): 295 to 420 s each on 8 vCPUs (AMD EPYC).", "PBEsol stresses of the perfect crystal, for its lattice, in the DFT code (3 atoms): 20 s on 16 vCPUs (AMD EPYC).", "PBEsol single point, with a search for lower electronic states, in the DFT code, 4 runs (81 to 82 atoms): 134 to 259 s each on 8 vCPUs (AMD EPYC, Intel Xeon).", "RPBE stresses of the perfect crystal, for its lattice, in the DFT code (3 atoms): 19 s on 16 vCPUs (AMD EPYC).", "RPBE single point, with a search for lower electronic states, in the DFT code, 4 runs (81 to 82 atoms): 167 to 208 s each on 8 vCPUs (AMD EPYC, Intel Xeon).", "r²SCAN single point, with a search for lower electronic states, in the DFT code, 7 runs (144 to 145 atoms): 421 to 761 s each on 16 vCPUs (AMD EPYC).", "PBEsol single point, with a search for lower electronic states, in the DFT code, 5 runs (144 to 145 atoms): 23 to 63 s each on one H200.", "RPBE single point, with a search for lower electronic states, in the DFT code, 5 runs (144 to 145 atoms): 19 to 72 s each on one H200.", "r²SCAN relaxation, in which at least one calculation stopped for want of memory, 5 runs: 354 to 623 s each on 8 vCPUs (AMD EPYC, Intel Xeon).", "r²SCAN relaxation, 5 runs (144 to 145 atoms): 18 to 25 s each on one H200.", "r²SCAN single point, with a search for lower electronic states, in the DFT code, 3 runs (144 to 145 atoms): 76 to 90 s each on one H200.", "rev-vdW-DF2 stresses of the perfect crystal, for its lattice, in the DFT code (3 atoms): 36 s on 16 vCPUs (Intel Xeon).", "rev-vdW-DF2 single point, with a search for lower electronic states, in the DFT code, 2 runs (81 to 82 atoms): 142 to 155 s each on 8 vCPUs (AMD EPYC).", "r²SCAN relaxation (433 atoms): 17 s on one H100.", "r²SCAN single point, with a search for lower electronic states, in the DFT code, 2 runs (432 to 433 atoms): 56 to 74 s each on one H100.", "PBEsol single point, with a search for lower electronic states, in the DFT code, 2 runs (432 to 433 atoms): 26 to 38 s each on one H100.", "RPBE single point, with a search for lower electronic states, in the DFT code, 2 runs (432 to 433 atoms): 25 to 40 s each on one H100.", "rev-vdW-DF2 single point, with a search for lower electronic states, in the DFT code, 2 runs (432 to 433 atoms): 31 to 55 s each on one H100."]}